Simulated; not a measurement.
{"formula": "C12H21N2NaS", "space_group": "P-1", "property": "band gap", "method": {"name": "HSE06, without phonons or spin–orbit coupling, but for the values that name the coupling", "program": "dft"}, "notes": ["HSE06's band edges were sought on its k-mesh, at points where the ground state's bands lie at or near their edges, and where its own levels pointed to a narrower gap. So a place that symmetry doesn't fix is usually taken from those bands, and is only rough.", "Coordinates of k are in the reciprocal axes of the conventional cell."], "values": {"band_gap_eV": 4.01, "gap_type": "indirect", "valence_top_at": "zone-boundary point k = (0.5, 0.5, 0.5)", "conduction_bottom_at": "zone-boundary point k = (0, 0, 0.5)", "least_direct_gap_eV": 4.06, "least_direct_gap_at": "near k = (−0.21, 0.17, 0.28)", "band_gap_with_spin_orbit_eV": 4.01}, "structure": {"cell": {"a": 5.891, "b": 10.936, "c": 11.636, "alpha": 62.13, "beta": 87.03, "gamma": 81.14}, "sites": [["Na", "2i", 0.2085, 0.1532, 0.4073], ["C", "2i", 0.0148, 0.1109, 0.8023], ["C", "2i", 0.0204, 0.8911, 0.3139], ["C", "2i", 0.0787, 0.5211, 0.6971], ["C", "2i", 0.169, 0.8552, 0.1327], ["C", "2i", 0.1754, 0.2178, 0.0876], ["C", "2i", 0.2359, 0.4093, 0.1206], ["C", "2i", 0.2416, 0.8589, 0.3703], ["C", "2i", 0.2565, 0.4448, 0.4256], ["C", "2i", 0.2977, 0.4606, 0.2139], ["C", "2i", 0.3892, 0.8239, 0.1862], ["C", "2i", 0.425, 0.8258, 0.3023], ["C", "2i", 0.4578, 0.7807, 0.8383], ["N", "2i", 0.1603, 0.4123, 0.3314], ["N", "2i", 0.2954, 0.2583, 0.1681], ["H", "2i", -0.0097, 0.2359, 0.0993], ["H", "2i", 0.0511, 0.4354, 0.1008], ["H", "2i", 0.0936, 0.4064, 0.7377], ["H", "2i", 0.1257, 0.077, 0.6403], ["H", "2i", 0.1572, 0.5447, 0.7658], ["H", "2i", 0.1406, 0.855, 0.0415], ["H", "2i", 0.1873, 0.0836, 0.8436], ["H", "2i", 0.1758, 0.5627, 0.608], ["H", "2i", 0.1593, 0.4034, 0.5149], ["H", "2i", 0.2277, 0.1071, 0.1167], ["H", "2i", 0.2124, 0.2788, -0.0165], ["H", "2i", 0.2484, 0.5585, 0.3887], ["H", "2i", 0.2778, 0.576, 0.1621], ["H", "2i", 0.3181, 0.4666, 0.0263], ["H", "2i", 0.3622, 0.7514, 0.7795], ["H", "2i", 0.3998, 0.73, 0.9397], ["H", "2i", 0.435, 0.395, 0.4478], ["H", "2i", 0.4025, 0.1995, 0.6574], ["H", "2i", 0.4184, 0.8939, 0.8005], ["H", "2i", 0.4778, 0.4229, 0.2454], ["H", "2i", 0.4648, 0.2029, 0.8629], ["S", "2i", 0.2879, 0.8598, 0.5177]], "relaxed_in": "r²SCAN+rVV10", "starting_structure": "a measured one from the Crystallography Open Database"}, "ground_state": {"method": "r²SCAN+rVV10", "program": "dft", "energy_above_hull_meV_per_atom": 129, "band_gap_eV": 3.29, "magnetic_order": "none"}, "notes_on_the_results": {"notes": ["Spin–orbit coupling doesn't change the gap in r²SCAN on this structure, and so is taken not to change HSE06's.", "The remaining notes are on the crystal's structure and ground state.", "Its volume ends 6% smaller than in the measured structure from which it began. The calculation leaves out thermal and zero-point expansion."], "on_the_method": {"known_error": "In our tests on crystals other than halides to which it gave 4 to 6 eV, HSE06 missed 14 measured band gaps by 0.4 eV on average, nearly always too narrow, and 28 edges of absorption by as much, either way."}}, "run_times": {"this_property": ["HSE06 single point with band energies (74 atoms, 12 k-points, bands at 6 k-points): 50 s on 32 vCPUs (AMD EPYC).", "r²SCAN single point, 2 runs (74 atoms): 8 s (16 k-points) and 32 s (72 k-points) on 16 vCPUs (AMD EPYC).", "r²SCAN single point with band energies, 3 runs (74 atoms, 16 k-points): from 14 s (bands at 15 k-points) to 37 s (bands at 82 k-points) on 16 vCPUs (AMD EPYC), summing to 76 s.", "r²SCAN+SOC single point with band energies (74 atoms, 16 k-points, with a search for the band edges over many further k-points): 42 s on 16 vCPUs (AMD EPYC).", "Together these used 69 vCPU-minutes.", "Of these, the runs added for a study of the band edges with spin–orbit coupling (methods run: r²SCAN, r²SCAN+SOC) used 42 vCPU-minutes.", "A calculation may also rest on runs that weren't added for it."]}}